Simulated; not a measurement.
{"material": "amorphous La₀.₆Zr₀.₄O₁.₄₆N₀.₁₆ on GaN", "family": "amorphous insulators on GaN and silicon carbide", "design": {"channel": "GaN", "host": "La", "guest": "Zr", "share": 0.4, "nitrogen": 0.1}, "what": "one periodic stack of amorphous La₀.₆Zr₀.₄O₁.₄₆N₀.₁₆ and GaN(0001), with two interfaces", "formula": "Ga120La23Zr15H18N127O63", "method": "Quenched from the melt with the learned potential PET-MAD, and partly relaxed in r²SCAN with the channel's inner planes held. The barriers use this stack's line-up, HSE06 edges for the channel, and dielectric-dependent PBE0 edges for the vibrating glass. The channel is two mirrored halves, whose backs are capped with hydrogen and face each other across a gap.", "check_against_measurements": {"summary": "Barriers for holes were compared with 18 photoemission values from three groups, mostly of simple oxides on GaN. A change of insulator within one group's values was 0.63 eV off, against 1.03 eV for predicting no change, but among the metal oxides alone it was hardly better than predicting no change. Barriers for electrons failed the same check (1.6 eV off, no better than no change), and oxynitrides, the interface's own dipole and the other properties are unchecked.", "properties": {"barrier for holes": {"bar": "missed, with an error in a change of 0.63 eV, where 0.5 was allowed and predicting no change gives 1.03", "least_change_taken_as_resolved": "0.65 eV"}}, "failed": {"barrier for electrons": "an error in a change of 1.63 eV, against a bar of 0.50 and 1.60 for predicting no change"}}, "known_limit": "Against 12 measured cases on GaN and SiC, ten of this method's conduction edges were within about 0.8 eV, as often high as low. MgO's was about 3 eV too low, and that of an oxide of Al and Ti 1.5 eV too high. So a change in the barrier for electrons between insulators was no better than predicting none.", "caveats": ["By our own rule, a cell is partly crystallised if its cations' strongest Bragg peak is over half a perfect crystal's. Glassy ones have 0.15 to 0.4 of it, and some lie between.", "The hybrid's gaps of these glasses can miss those of real films by about 2 eV either way. Silica's is 9.9 eV against a measured 8.9 (Afanas'ev and Stesmans, 2000), and MgO's barriers on GaN are 2.3 eV for holes and 0.1 for electrons, against a measured 1.2 and 2.8 (Supardan and colleagues, 2019)."], "against_photoemission": "This very pair wasn't compared. In the check's La₂O₃ on GaN, the barrier for holes is 0.97 eV below one group's measured value. Nitrogen moves the valence edge, and this design may miss by another amount.", "quench_ps": 13.8, "partly_crystallised": false, "strongest_bragg_peak_of_the_cations": 0.38, "barriers_ev": {"electrons": 2.255, "holes": -0.791}, "r2scan_gap_at_one_k_point_ev": 0.854, "largest_force_left_ev_angstrom": 0.074, "structure_from_learned_potential": {"lattice_angstrom": [[9.567, 5.524, 0.0], [-9.567, 5.524, 0.0], [0.0, 0.0, 46.542]], "sites_fractional": [["Ga", 0.9977, 0.5, 0.5956], ["Ga", 0.1639, 0.8342, 0.6023], ["Ga", 0.998, 0.9967, 0.6063], ["Ga", 0.1685, 0.3347, 0.6053], ["Ga", 0.3366, 0.6657, 0.603], ["Ga", 0.3327, 0.1663, 0.5951], ["Ga", 0.5024, 0.5023, 0.6073], ["Ga", 0.669, 0.8353, 0.5939], ["Ga", 0.4997, 0.0062, 0.5984], ["Ga", 0.6728, 0.3344, 0.602], ["Ga", 0.8355, 0.6727, 0.6084], ["Ga", 0.8273, 0.161, 0.6023], ["N", 0.1689, 0.6667, 0.5892], ["N", 0.3283, 0.9982, 0.5864], ["N", 0.1639, 0.1661, 0.59], ["N", 0.3362, 0.4992, 0.5904], ["N", 0.5003, 0.8359, 0.588], ["N", 0.5027, 0.336, 0.5906], ["N", 0.6656, 0.6649, 0.59], ["N", 0.838, 0.001, 0.5879], ["N", 0.6683, 0.1685, 0.5867], ["N", 0.8341, 0.507, 0.5888], ["N", 0.9982, 0.8338, 0.5897], ["N", 0.9986, 0.331, 0.5901], ["Ga", 0.1684, 0.6682, 0.5463], ["Ga", 0.3319, 0.9985, 0.5449], ["Ga", 0.1638, 0.166, 0.547], ["Ga", 0.3342, 0.4994, 0.548], ["Ga", 0.4986, 0.8331, 0.5455], ["Ga", 0.502, 0.3358, 0.5468], ["Ga", 0.6669, 0.6636, 0.5471], ["Ga", 0.8363, 0.0018, 0.5459], ["Ga", 0.6677, 0.1676, 0.5458], ["Ga", 0.8324, 0.5019, 0.5465], ["Ga", 0.9986, 0.8331, 0.548], ["Ga", 0.0003, 0.3318, 0.5468], ["N", 0.0, 0.5, 0.5333], ["N", 0.1667, 0.8333, 0.5333], ["N", 0.0, 0.0, 0.5333], ["N", 0.1667, 0.3333, 0.5333], ["N", 0.3333, 0.6667, 0.5333], ["N", 0.3333, 0.1667, 0.5333], ["N", 0.5, 0.5, 0.5333], ["N", 0.6667, 0.8333, 0.5333], ["N", 0.5, 0.0, 0.5333], ["N", 0.6667, 0.3333, 0.5333], ["N", 0.8333, 0.6667, 0.5333], ["N", 0.8333, 0.1667, 0.5333], ["Ga", 0.0, 0.5, 0.4912], ["Ga", 0.1667, 0.8333, 0.4912], ["Ga", 0.0, 0.0, 0.4912], ["Ga", 0.1667, 0.3333, 0.4912], ["Ga", 0.3333, 0.6667, 0.4912], ["Ga", 0.3333, 0.1667, 0.4912], ["Ga", 0.5, 0.5, 0.4912], ["Ga", 0.6667, 0.8333, 0.4912], ["Ga", 0.5, 0.0, 0.4912], ["Ga", 0.6667, 0.3333, 0.4912], ["Ga", 0.8333, 0.6667, 0.4912], ["Ga", 0.8333, 0.1667, 0.4912], ["N", 0.1667, 0.6667, 0.4775], ["N", 0.3333, 1.0, 0.4775], ["N", 0.1667, 0.1667, 0.4775], ["N", 0.3333, 0.5, 0.4775], ["N", 0.5, 0.8333, 0.4775], ["N", 0.5, 0.3333, 0.4775], ["N", 0.6667, 0.6667, 0.4775], ["N", 0.8333, 1.0, 0.4775], ["N", 0.6667, 0.1667, 0.4775], ["N", 0.8333, 0.5, 0.4775], ["N", 0.0, 0.8333, 0.4775], ["N", 1.0, 0.3333, 0.4775], ["Ga", 0.1667, 0.6667, 0.4354], ["Ga", 0.3333, 1.0, 0.4354], ["Ga", 0.1667, 0.1667, 0.4354], ["Ga", 0.3333, 0.5, 0.4354], ["Ga", 0.5, 0.8333, 0.4354], ["Ga", 0.5, 0.3333, 0.4354], ["Ga", 0.6667, 0.6667, 0.4354], ["Ga", 0.8333, 1.0, 0.4354], ["Ga", 0.6667, 0.1667, 0.4354], ["Ga", 0.8333, 0.5, 0.4354], ["Ga", 0.0, 0.8333, 0.4354], ["Ga", 1.0, 0.3333, 0.4354], ["N", 0.0, 0.5, 0.4217], ["N", 0.1667, 0.8333, 0.4217], ["N", 0.0, 0.0, 0.4217], ["N", 0.1667, 0.3333, 0.4217], ["N", 0.3333, 0.6667, 0.4217], ["N", 0.3333, 0.1667, 0.4217], ["N", 0.5, 0.5, 0.4217], ["N", 0.6667, 0.8333, 0.4217], ["N", 0.5, 0.0, 0.4217], ["N", 0.6667, 0.3333, 0.4217], ["N", 0.8333, 0.6667, 0.4217], ["N", 0.8333, 0.1667, 0.4217], ["Ga", 0.0, 0.5, 0.3796], ["Ga", 0.1667, 0.8333, 0.3796], ["Ga", 0.0, 0.0, 0.3796], ["Ga", 0.1667, 0.3333, 0.3796], ["Ga", 0.3333, 0.6667, 0.3796], ["Ga", 0.3333, 0.1667, 0.3796], ["Ga", 0.5, 0.5, 0.3796], ["Ga", 0.6667, 0.8333, 0.3796], ["Ga", 0.5, 0.0, 0.3796], ["Ga", 0.6667, 0.3333, 0.3796], ["Ga", 0.8333, 0.6667, 0.3796], ["Ga", 0.8333, 0.1667, 0.3796], ["N", 0.1667, 0.6667, 0.3659], ["N", 0.3333, 1.0, 0.3659], ["N", 0.1667, 0.1667, 0.3659], ["N", 0.3333, 0.5, 0.3659], ["N", 0.5, 0.8333, 0.3659], ["N", 0.5, 0.3333, 0.3659], ["N", 0.6667, 0.6667, 0.3659], ["N", 0.8333, 1.0, 0.3659], ["N", 0.6667, 0.1667, 0.3659], ["N", 0.8333, 0.5, 0.3659], ["N", 0.0, 0.8333, 0.3659], ["N", 1.0, 0.3333, 0.3659], ["H", 0.3333, 1.0, 0.344], ["H", 0.1667, 0.1667, 0.344], ["H", 0.3333, 0.5, 0.344], ["H", 0.5, 0.8333, 0.344], ["H", 0.6667, 0.6667, 0.344], ["H", 0.6667, 0.1667, 0.344], ["H", 0.8333, 0.5, 0.344], ["H", 0.0, 0.8333, 0.344], ["H", 1.0, 0.3333, 0.344], ["Ga", 0.9997, 0.4972, 0.9992], ["Ga", 0.1678, 0.8316, 0.9999], ["Ga", 0.002, 0.0015, 0.9998], ["Ga", 0.1607, 0.3289, 0.001], ["Ga", 0.3352, 0.6646, 0.999], ["Ga", 0.333, 0.1635, 0.9997], ["Ga", 0.504, 0.5005, 0.0105], ["Ga", 0.676, 0.8327, 0.0001], ["Ga", 0.4984, 0.9968, 0.9997], ["Ga", 0.6697, 0.3332, 0.0012], ["Ga", 0.8381, 0.6644, 0.9989], ["Ga", 0.828, 0.1612, 0.0016], ["N", 0.169, 0.6644, 0.0133], ["N", 0.3332, 0.9979, 0.0136], ["N", 0.1684, 0.1662, 0.014], ["N", 0.3334, 0.498, 0.0137], ["N", 0.5039, 0.8304, 0.0123], ["N", 0.5007, 0.3309, 0.0144], ["N", 0.6729, 0.6656, 0.0148], ["N", 0.8359, 0.9992, 0.0147], ["N", 0.6623, 0.1633, 0.0146], ["N", 0.8358, 0.4998, 0.0139], ["N", 0.0017, 0.8331, 0.0131], ["N", 0.996, 0.3308, 0.014], ["Ga", 0.1666, 0.6664, 0.0554], ["Ga", 0.3333, 0.9993, 0.0557], ["Ga", 0.1666, 0.1661, 0.0558], ["Ga", 0.3307, 0.5, 0.0569], ["Ga", 0.5007, 0.8333, 0.0552], ["Ga", 0.4999, 0.33, 0.0572], ["Ga", 0.6706, 0.6696, 0.0572], ["Ga", 0.8343, 0.0003, 0.0562], ["Ga", 0.666, 0.1657, 0.0562], ["Ga", 0.8343, 0.5005, 0.0557], ["Ga", 0.0006, 0.8337, 0.0554], ["Ga", 0.9989, 0.3333, 0.056], ["N", 0.0, 0.5, 0.0696], ["N", 0.1667, 0.8333, 0.0696], ["N", 0.0, 0.0, 0.0696], ["N", 0.1667, 0.3333, 0.0696], ["N", 0.3333, 0.6667, 0.0696], ["N", 0.3333, 0.1667, 0.0696], ["N", 0.5, 0.5, 0.0696], ["N", 0.6667, 0.8333, 0.0696], ["N", 0.5, 0.0, 0.0696], ["N", 0.6667, 0.3333, 0.0696], ["N", 0.8333, 0.6667, 0.0696], ["N", 0.8333, 0.1667, 0.0696], ["Ga", 0.0, 0.5, 0.1116], ["Ga", 0.1667, 0.8333, 0.1116], ["Ga", 0.0, 0.0, 0.1116], ["Ga", 0.1667, 0.3333, 0.1116], ["Ga", 0.3333, 0.6667, 0.1116], ["Ga", 0.3333, 0.1667, 0.1116], ["Ga", 0.5, 0.5, 0.1116], ["Ga", 0.6667, 0.8333, 0.1116], ["Ga", 0.5, 0.0, 0.1116], ["Ga", 0.6667, 0.3333, 0.1116], ["Ga", 0.8333, 0.6667, 0.1116], ["Ga", 0.8333, 0.1667, 0.1116], ["N", 0.1667, 0.6667, 0.1254], ["N", 0.3333, 1.0, 0.1254], ["N", 0.1667, 0.1667, 0.1254], ["N", 0.3333, 0.5, 0.1254], ["N", 0.5, 0.8333, 0.1254], ["N", 0.5, 0.3333, 0.1254], ["N", 0.6667, 0.6667, 0.1254], ["N", 0.8333, 1.0, 0.1254], ["N", 0.6667, 0.1667, 0.1254], ["N", 0.8333, 0.5, 0.1254], ["N", 0.0, 0.8333, 0.1254], ["N", 1.0, 0.3333, 0.1254], ["Ga", 0.1667, 0.6667, 0.1674], ["Ga", 0.3333, 1.0, 0.1674], ["Ga", 0.1667, 0.1667, 0.1674], ["Ga", 0.3333, 0.5, 0.1674], ["Ga", 0.5, 0.8333, 0.1674], ["Ga", 0.5, 0.3333, 0.1674], ["Ga", 0.6667, 0.6667, 0.1674], ["Ga", 0.8333, 1.0, 0.1674], ["Ga", 0.6667, 0.1667, 0.1674], ["Ga", 0.8333, 0.5, 0.1674], ["Ga", 0.0, 0.8333, 0.1674], ["Ga", 1.0, 0.3333, 0.1674], ["N", 0.0, 0.5, 0.1812], ["N", 0.1667, 0.8333, 0.1812], ["N", 0.0, 0.0, 0.1812], ["N", 0.1667, 0.3333, 0.1812], ["N", 0.3333, 0.6667, 0.1812], ["N", 0.3333, 0.1667, 0.1812], ["N", 0.5, 0.5, 0.1812], ["N", 0.6667, 0.8333, 0.1812], ["N", 0.5, 0.0, 0.1812], ["N", 0.6667, 0.3333, 0.1812], ["N", 0.8333, 0.6667, 0.1812], ["N", 0.8333, 0.1667, 0.1812], ["Ga", 0.0, 0.5, 0.2232], ["Ga", 0.1667, 0.8333, 0.2232], ["Ga", 0.0, 0.0, 0.2232], ["Ga", 0.1667, 0.3333, 0.2232], ["Ga", 0.3333, 0.6667, 0.2232], ["Ga", 0.3333, 0.1667, 0.2232], ["Ga", 0.5, 0.5, 0.2232], ["Ga", 0.6667, 0.8333, 0.2232], ["Ga", 0.5, 0.0, 0.2232], ["Ga", 0.6667, 0.3333, 0.2232], ["Ga", 0.8333, 0.6667, 0.2232], ["Ga", 0.8333, 0.1667, 0.2232], ["N", 0.1667, 0.6667, 0.237], ["N", 0.3333, 1.0, 0.237], ["N", 0.1667, 0.1667, 0.237], ["N", 0.3333, 0.5, 0.237], ["N", 0.5, 0.8333, 0.237], ["N", 0.5, 0.3333, 0.237], ["N", 0.6667, 0.6667, 0.237], ["N", 0.8333, 1.0, 0.237], ["N", 0.6667, 0.1667, 0.237], ["N", 0.8333, 0.5, 0.237], ["N", 0.0, 0.8333, 0.237], ["N", 1.0, 0.3333, 0.237], ["H", 0.3333, 1.0, 0.2589], ["H", 0.1667, 0.1667, 0.2589], ["H", 0.3333, 0.5, 0.2589], ["H", 0.5, 0.8333, 0.2589], ["H", 0.6667, 0.6667, 0.2589], ["H", 0.6667, 0.1667, 0.2589], ["H", 0.8333, 0.5, 0.2589], ["H", 0.0, 0.8333, 0.2589], ["H", 1.0, 0.3333, 0.2589], ["O", 0.8001, 0.4095, 0.8603], ["O", 0.4571, 0.4467, 0.8581], ["La", 0.9791, 0.1753, 0.6744], ["O", 0.3323, 0.8135, 0.9096], ["Zr", 0.5107, 0.2999, 0.765], ["O", 0.5394, 0.4632, 0.7915], ["Zr", 0.6966, 0.2012, 0.8741], ["O", 0.7122, 0.3307, 0.6395], ["O", 0.8377, 0.2882, 0.9136], ["O", 0.3016, 0.1186, 0.762], ["O", 0.2873, 0.0013, 0.8663], ["La", 0.4842, 0.5974, 0.7476], ["O", 0.5792, 0.2471, 0.9068], ["N", 0.9798, 0.9799, 0.8494], ["Zr", 0.4194, 0.8554, 0.8689], ["Zr", 0.6832, 0.7431, 0.8055], ["O", 0.2492, 0.829, 0.6962], ["Zr", 0.8785, 0.6412, 0.7419], ["O", 0.0218, 0.7074, 0.8206], ["La", 0.3611, 0.0713, 0.7159], ["O", 0.5664, 0.145, 0.747], ["O", 0.7366, 0.4353, 0.7562], ["La", 0.8014, 0.493, 0.8122], ["O", 0.4636, 0.6419, 0.8072], ["O", 0.3096, 0.2081, 0.8216], ["O", 0.5369, 0.22, 0.6855], ["La", 0.0212, 0.8413, 0.6775], ["O", 0.9046, 0.0667, 0.7198], ["O", 0.8484, 0.6667, 0.9592], ["La", 0.9796, 0.1886, 0.9305], ["O", 0.6104, 0.0248, 0.9037], ["La", 0.0445, 0.4527, 0.8636], ["Zr", 0.3636, 0.4269, 0.817], ["La", 0.2935, 0.0178, 0.9243], ["O", 0.8072, 0.1719, 0.7792], ["O", 0.2677, 0.6938, 0.8494], ["La", 0.7995, 0.2727, 0.7382], ["N", 0.5491, 0.0394, 0.8463], ["Zr", 0.652, 0.166, 0.9388], ["O", 0.5535, 0.9395, 0.6806], ["La", 0.7148, 0.482, 0.6757], ["O", 0.347, 0.1795, 0.9606], ["Zr", 0.3595, 0.8516, 0.6605], ["O", 0.5717, 0.2299, 0.8042], ["O", 0.93, 0.5923, 0.7021], ["La", 0.1626, 0.2163, 0.7435], ["O", 0.7318, 0.9335, 0.8201], ["O", 0.9892, 0.9965, 0.6453], ["O", 0.3167, 0.6683, 0.7545], ["Zr", 0.8836, 0.8377, 0.9349], ["La", 0.9821, 0.2034, 0.8099], ["La", 0.9947, 0.7833, 0.8657], ["O", 0.704, 0.8136, 0.9619], ["O", 0.1794, 0.8273, 0.9596], ["La", 0.3357, 0.3802, 0.6818], ["O", 0.4751, 0.0283, 0.6364], ["O", 0.0193, 0.8617, 0.7354], ["O", 0.0615, 0.8997, 0.9112], ["Zr", 0.5982, 0.6152, 0.877], ["O", 0.3324, 0.6515, 0.9586], ["O", 0.9937, 0.439, 0.8151], ["La", 0.0886, 0.9028, 0.787], ["O", 0.496, 0.9964, 0.9596], ["O", 0.9981, 0.0456, 0.7761], ["N", 0.8291, 0.6781, 0.6478], ["Zr", 0.8363, 0.8923, 0.7435], ["O", 0.5697, 0.7872, 0.8731], ["La", 0.1702, 0.6016, 0.7179], ["O", 0.2125, 0.2402, 0.9118], ["O", 0.4264, 0.6163, 0.6993], ["O", 0.167, 0.3312, 0.644], ["Zr", 0.4028, 0.0877, 0.8272], ["La", 0.6183, 0.7516, 0.6742], ["O", 0.5176, 0.5095, 0.647], ["O", 0.7996, 0.1403, 0.9625], ["O", 0.0476, 0.6036, 0.9029], ["La", 0.8143, 0.4915, 0.9237], ["O", 0.0403, 0.6256, 0.7591], ["La", 0.2038, 0.6459, 0.7987], ["O", 0.1829, 0.8407, 0.6412], ["Zr", 0.6503, 0.1483, 0.6649], ["O", 0.1998, 0.1305, 0.6963], ["O", 0.1804, 0.3581, 0.8432], ["O", 0.6519, 0.8414, 0.765], ["Zr", 0.1728, 0.6677, 0.9385], ["O", 0.7902, 0.1122, 0.6398], ["O", 0.5103, 0.5887, 0.9162], ["O", 0.7373, 0.6709, 0.841], ["La", 0.1914, 0.1695, 0.8656], ["O", 0.1598, 0.3365, 0.9619], ["N", 0.7408, 0.7249, 0.7135], ["Zr", 0.8024, 0.9738, 0.8637], ["O", 0.9979, 0.0079, 0.9602], ["O", 0.3654, 0.694, 0.642], ["La", 0.5506, 0.818, 0.9307], ["O", 0.0081, 0.5121, 0.9596], ["O", 0.7882, 0.6698, 0.8991], ["La", 0.3685, 0.3885, 0.942], ["O", 0.2192, 0.3765, 0.7842], ["O", 0.1377, 0.3733, 0.7093], ["O", 0.8201, 0.9452, 0.9086], ["N", 0.8754, 0.1818, 0.8622], ["O", 0.8174, 0.2539, 0.6901], ["N", 0.4354, 0.3686, 0.7312], ["La", 0.5903, 0.9998, 0.7896], ["O", 0.3242, 0.9215, 0.8014], ["O", 0.6729, 0.3344, 0.9618], ["N", 0.8247, 0.7296, 0.7782]]}, "structure_after_r2scan": {"lattice_angstrom": [[9.567, 5.524, 0.0], [-9.567, 5.524, 0.0], [0.0, 0.0, 46.542]], "sites_fractional": [["Ga", 0.9962, 0.4991, 0.5967], ["Ga", 0.1629, 0.8337, 0.6027], ["Ga", 0.9978, 0.9969, 0.6066], ["Ga", 0.1681, 0.3348, 0.6055], ["Ga", 0.335, 0.6649, 0.6034], ["Ga", 0.3329, 0.1653, 0.5964], ["Ga", 0.5024, 0.5032, 0.6074], ["Ga", 0.6691, 0.8362, 0.5955], ["Ga", 0.4989, 0.0055, 0.5991], ["Ga", 0.6726, 0.3347, 0.6022], ["Ga", 0.8349, 0.6732, 0.6088], ["Ga", 0.8262, 0.1603, 0.6029], ["N", 0.1676, 0.6658, 0.5892], ["N", 0.3279, 0.9978, 0.5865], ["N", 0.1649, 0.1663, 0.59], ["N", 0.3356, 0.4994, 0.5902], ["N", 0.4999, 0.8357, 0.5883], ["N", 0.502, 0.3356, 0.5905], ["N", 0.6651, 0.6658, 0.5898], ["N", 0.8377, 0.001, 0.5879], ["N", 0.6673, 0.168, 0.5868], ["N", 0.8339, 0.507, 0.5886], ["N", 0.9982, 0.8342, 0.5897], ["N", 0.9974, 0.3305, 0.59], ["Ga", 0.168, 0.6679, 0.5468], ["Ga", 0.3318, 0.9987, 0.5455], ["Ga", 0.1641, 0.1659, 0.5475], ["Ga", 0.3342, 0.4995, 0.5483], ["Ga", 0.499, 0.8333, 0.5462], ["Ga", 0.5017, 0.3355, 0.5474], ["Ga", 0.6669, 0.6643, 0.5476], ["Ga", 0.8359, 0.0014, 0.5464], ["Ga", 0.6676, 0.1675, 0.5462], ["Ga", 0.8326, 0.5022, 0.547], ["Ga", 0.9986, 0.8332, 0.5484], ["Ga", 0.9999, 0.3318, 0.5473], ["N", 0.0, 0.5, 0.5333], ["N", 0.1667, 0.8333, 0.5333], ["N", 0.0, 0.0, 0.5333], ["N", 0.1667, 0.3333, 0.5333], ["N", 0.3333, 0.6667, 0.5333], ["N", 0.3333, 0.1667, 0.5333], ["N", 0.5, 0.5, 0.5333], ["N", 0.6667, 0.8333, 0.5333], ["N", 0.5, 0.0, 0.5333], ["N", 0.6667, 0.3333, 0.5333], ["N", 0.8333, 0.6667, 0.5333], ["N", 0.8333, 0.1667, 0.5333], ["Ga", 0.0, 0.5, 0.4912], ["Ga", 0.1667, 0.8333, 0.4912], ["Ga", 0.0, 0.0, 0.4912], ["Ga", 0.1667, 0.3333, 0.4912], ["Ga", 0.3333, 0.6667, 0.4912], ["Ga", 0.3333, 0.1667, 0.4912], ["Ga", 0.5, 0.5, 0.4912], ["Ga", 0.6667, 0.8333, 0.4912], ["Ga", 0.5, 0.0, 0.4912], ["Ga", 0.6667, 0.3333, 0.4912], ["Ga", 0.8333, 0.6667, 0.4912], ["Ga", 0.8333, 0.1667, 0.4912], ["N", 0.1667, 0.6667, 0.4775], ["N", 0.3333, 1.0, 0.4775], ["N", 0.1667, 0.1667, 0.4775], ["N", 0.3333, 0.5, 0.4775], ["N", 0.5, 0.8333, 0.4775], ["N", 0.5, 0.3333, 0.4775], ["N", 0.6667, 0.6667, 0.4775], ["N", 0.8333, 1.0, 0.4775], ["N", 0.6667, 0.1667, 0.4775], ["N", 0.8333, 0.5, 0.4775], ["N", 0.0, 0.8333, 0.4775], ["N", 1.0, 0.3333, 0.4775], ["Ga", 0.1667, 0.6667, 0.4354], ["Ga", 0.3333, 1.0, 0.4354], ["Ga", 0.1667, 0.1667, 0.4354], ["Ga", 0.3333, 0.5, 0.4354], ["Ga", 0.5, 0.8333, 0.4354], ["Ga", 0.5, 0.3333, 0.4354], ["Ga", 0.6667, 0.6667, 0.4354], ["Ga", 0.8333, 1.0, 0.4354], ["Ga", 0.6667, 0.1667, 0.4354], ["Ga", 0.8333, 0.5, 0.4354], ["Ga", 0.0, 0.8333, 0.4354], ["Ga", 1.0, 0.3333, 0.4354], ["N", 0.0, 0.5, 0.4217], ["N", 0.1667, 0.8333, 0.4217], ["N", 0.0, 0.0, 0.4217], ["N", 0.1667, 0.3333, 0.4217], ["N", 0.3333, 0.6667, 0.4217], ["N", 0.3333, 0.1667, 0.4217], ["N", 0.5, 0.5, 0.4217], ["N", 0.6667, 0.8333, 0.4217], ["N", 0.5, 0.0, 0.4217], ["N", 0.6667, 0.3333, 0.4217], ["N", 0.8333, 0.6667, 0.4217], ["N", 0.8333, 0.1667, 0.4217], ["Ga", 0.0, 0.5, 0.3796], ["Ga", 0.1667, 0.8333, 0.3796], ["Ga", 0.0, 0.0, 0.3796], ["Ga", 0.1667, 0.3333, 0.3796], ["Ga", 0.3333, 0.6667, 0.3796], ["Ga", 0.3333, 0.1667, 0.3796], ["Ga", 0.5, 0.5, 0.3796], ["Ga", 0.6667, 0.8333, 0.3796], ["Ga", 0.5, 0.0, 0.3796], ["Ga", 0.6667, 0.3333, 0.3796], ["Ga", 0.8333, 0.6667, 0.3796], ["Ga", 0.8333, 0.1667, 0.3796], ["N", 0.1667, 0.6667, 0.3659], ["N", 0.3333, 1.0, 0.3659], ["N", 0.1667, 0.1667, 0.3659], ["N", 0.3333, 0.5, 0.3659], ["N", 0.5, 0.8333, 0.3659], ["N", 0.5, 0.3333, 0.3659], ["N", 0.6667, 0.6667, 0.3659], ["N", 0.8333, 1.0, 0.3659], ["N", 0.6667, 0.1667, 0.3659], ["N", 0.8333, 0.5, 0.3659], ["N", 0.0, 0.8333, 0.3659], ["N", 1.0, 0.3333, 0.3659], ["H", 0.3333, 1.0, 0.344], ["H", 0.1667, 0.1667, 0.344], ["H", 0.3333, 0.5, 0.344], ["H", 0.5, 0.8333, 0.344], ["H", 0.6667, 0.6667, 0.344], ["H", 0.6667, 0.1667, 0.344], ["H", 0.8333, 0.5, 0.344], ["H", 0.0, 0.8333, 0.344], ["H", 1.0, 0.3333, 0.344], ["Ga", 0.9987, 0.4986, 0.999], ["Ga", 0.1668, 0.8329, 1.0], ["Ga", 0.0, 0.0011, 0.9993], ["Ga", 0.1599, 0.3294, 1.0], ["Ga", 0.3339, 0.6662, 0.9988], ["Ga", 0.3329, 0.1644, 0.9998], ["Ga", 0.5035, 0.5019, 0.0099], ["Ga", 0.6735, 0.8338, 0.9997], ["Ga", 0.4981, 0.9983, 0.9994], ["Ga", 0.6696, 0.3344, 0.001], ["Ga", 0.8367, 0.6649, 0.9988], ["Ga", 0.8273, 0.162, 0.001], ["N", 0.1682, 0.6656, 0.0136], ["N", 0.3329, 0.9989, 0.0139], ["N", 0.1672, 0.1667, 0.0138], ["N", 0.3324, 0.4987, 0.0136], ["N", 0.5025, 0.8314, 0.0127], ["N", 0.5006, 0.3325, 0.0146], ["N", 0.672, 0.667, 0.0149], ["N", 0.8347, 0.9998, 0.0147], ["N", 0.6624, 0.1646, 0.0147], ["N", 0.8352, 0.5009, 0.0142], ["N", 0.0006, 0.8337, 0.0133], ["N", 0.9958, 0.3316, 0.0138], ["Ga", 0.1664, 0.6666, 0.0552], ["Ga", 0.3333, 0.9994, 0.0555], ["Ga", 0.1662, 0.1661, 0.0553], ["Ga", 0.3304, 0.5, 0.0564], ["Ga", 0.5005, 0.8335, 0.0549], ["Ga", 0.5, 0.3305, 0.0568], ["Ga", 0.6706, 0.6697, 0.0568], ["Ga", 0.8341, 0.0005, 0.0558], ["Ga", 0.666, 0.1658, 0.0559], ["Ga", 0.8343, 0.5007, 0.0556], ["Ga", 0.0004, 0.8338, 0.0551], ["Ga", 0.9987, 0.3333, 0.0555], ["N", 0.0, 0.5, 0.0696], ["N", 0.1667, 0.8333, 0.0696], ["N", 0.0, 0.0, 0.0696], ["N", 0.1667, 0.3333, 0.0696], ["N", 0.3333, 0.6667, 0.0696], ["N", 0.3333, 0.1667, 0.0696], ["N", 0.5, 0.5, 0.0696], ["N", 0.6667, 0.8333, 0.0696], ["N", 0.5, 0.0, 0.0696], ["N", 0.6667, 0.3333, 0.0696], ["N", 0.8333, 0.6667, 0.0696], ["N", 0.8333, 0.1667, 0.0696], ["Ga", 0.0, 0.5, 0.1116], ["Ga", 0.1667, 0.8333, 0.1116], ["Ga", 0.0, 0.0, 0.1116], ["Ga", 0.1667, 0.3333, 0.1116], ["Ga", 0.3333, 0.6667, 0.1116], ["Ga", 0.3333, 0.1667, 0.1116], ["Ga", 0.5, 0.5, 0.1116], ["Ga", 0.6667, 0.8333, 0.1116], ["Ga", 0.5, 0.0, 0.1116], ["Ga", 0.6667, 0.3333, 0.1116], ["Ga", 0.8333, 0.6667, 0.1116], ["Ga", 0.8333, 0.1667, 0.1116], ["N", 0.1667, 0.6667, 0.1254], ["N", 0.3333, 1.0, 0.1254], ["N", 0.1667, 0.1667, 0.1254], ["N", 0.3333, 0.5, 0.1254], ["N", 0.5, 0.8333, 0.1254], ["N", 0.5, 0.3333, 0.1254], ["N", 0.6667, 0.6667, 0.1254], ["N", 0.8333, 1.0, 0.1254], ["N", 0.6667, 0.1667, 0.1254], ["N", 0.8333, 0.5, 0.1254], ["N", 0.0, 0.8333, 0.1254], ["N", 1.0, 0.3333, 0.1254], ["Ga", 0.1667, 0.6667, 0.1674], ["Ga", 0.3333, 1.0, 0.1674], ["Ga", 0.1667, 0.1667, 0.1674], ["Ga", 0.3333, 0.5, 0.1674], ["Ga", 0.5, 0.8333, 0.1674], ["Ga", 0.5, 0.3333, 0.1674], ["Ga", 0.6667, 0.6667, 0.1674], ["Ga", 0.8333, 1.0, 0.1674], ["Ga", 0.6667, 0.1667, 0.1674], ["Ga", 0.8333, 0.5, 0.1674], ["Ga", 0.0, 0.8333, 0.1674], ["Ga", 1.0, 0.3333, 0.1674], ["N", 0.0, 0.5, 0.1812], ["N", 0.1667, 0.8333, 0.1812], ["N", 0.0, 0.0, 0.1812], ["N", 0.1667, 0.3333, 0.1812], ["N", 0.3333, 0.6667, 0.1812], ["N", 0.3333, 0.1667, 0.1812], ["N", 0.5, 0.5, 0.1812], ["N", 0.6667, 0.8333, 0.1812], ["N", 0.5, 0.0, 0.1812], ["N", 0.6667, 0.3333, 0.1812], ["N", 0.8333, 0.6667, 0.1812], ["N", 0.8333, 0.1667, 0.1812], ["Ga", 0.0, 0.5, 0.2232], ["Ga", 0.1667, 0.8333, 0.2232], ["Ga", 0.0, 0.0, 0.2232], ["Ga", 0.1667, 0.3333, 0.2232], ["Ga", 0.3333, 0.6667, 0.2232], ["Ga", 0.3333, 0.1667, 0.2232], ["Ga", 0.5, 0.5, 0.2232], ["Ga", 0.6667, 0.8333, 0.2232], ["Ga", 0.5, 0.0, 0.2232], ["Ga", 0.6667, 0.3333, 0.2232], ["Ga", 0.8333, 0.6667, 0.2232], ["Ga", 0.8333, 0.1667, 0.2232], ["N", 0.1667, 0.6667, 0.237], ["N", 0.3333, 1.0, 0.237], ["N", 0.1667, 0.1667, 0.237], ["N", 0.3333, 0.5, 0.237], ["N", 0.5, 0.8333, 0.237], ["N", 0.5, 0.3333, 0.237], ["N", 0.6667, 0.6667, 0.237], ["N", 0.8333, 1.0, 0.237], ["N", 0.6667, 0.1667, 0.237], ["N", 0.8333, 0.5, 0.237], ["N", 0.0, 0.8333, 0.237], ["N", 1.0, 0.3333, 0.237], ["H", 0.3333, 1.0, 0.2589], ["H", 0.1667, 0.1667, 0.2589], ["H", 0.3333, 0.5, 0.2589], ["H", 0.5, 0.8333, 0.2589], ["H", 0.6667, 0.6667, 0.2589], ["H", 0.6667, 0.1667, 0.2589], ["H", 0.8333, 0.5, 0.2589], ["H", 0.0, 0.8333, 0.2589], ["H", 1.0, 0.3333, 0.2589], ["O", 0.803, 0.4165, 0.8605], ["O", 0.4528, 0.4468, 0.8577], ["La", 0.9797, 0.1781, 0.6752], ["O", 0.3254, 0.8174, 0.9104], ["Zr", 0.5121, 0.3044, 0.7636], ["O", 0.5326, 0.4631, 0.7901], ["Zr", 0.699, 0.2086, 0.8736], ["O", 0.7174, 0.3336, 0.6392], ["O", 0.8371, 0.2874, 0.9141], ["O", 0.3019, 0.1218, 0.7607], ["O", 0.2967, 0.0026, 0.8667], ["La", 0.4823, 0.6014, 0.7479], ["O", 0.5913, 0.2651, 0.907], ["N", 0.975, 0.9794, 0.8507], ["Zr", 0.4133, 0.8701, 0.8692], ["Zr", 0.6797, 0.7466, 0.8055], ["O", 0.2461, 0.8324, 0.6962], ["Zr", 0.8734, 0.6468, 0.7419], ["O", 0.0212, 0.7117, 0.8209], ["La", 0.3581, 0.0765, 0.7152], ["O", 0.5667, 0.1508, 0.7454], ["O", 0.7353, 0.4408, 0.7554], ["La", 0.8043, 0.4967, 0.8111], ["O", 0.46, 0.6426, 0.8076], ["O", 0.3062, 0.2082, 0.8213], ["O", 0.5338, 0.2235, 0.6835], ["La", 0.0195, 0.8434, 0.6783], ["O", 0.8988, 0.0707, 0.7199], ["O", 0.8402, 0.6653, 0.9596], ["La", 0.9746, 0.184, 0.9295], ["O", 0.5963, 0.0292, 0.903], ["La", 0.0451, 0.46, 0.8634], ["Zr", 0.361, 0.4278, 0.8165], ["La", 0.2815, 0.0185, 0.9242], ["O", 0.8084, 0.1785, 0.7785], ["O", 0.2664, 0.7009, 0.8504], ["La", 0.8029, 0.28, 0.7377], ["N", 0.5544, 0.05, 0.8454], ["Zr", 0.6503, 0.1688, 0.9383], ["O", 0.5506, 0.9437, 0.6811], ["La", 0.7153, 0.4814, 0.6763], ["O", 0.3518, 0.182, 0.9612], ["Zr", 0.3579, 0.8516, 0.6611], ["O", 0.5708, 0.2351, 0.8029], ["O", 0.9269, 0.592, 0.7026], ["La", 0.1601, 0.2194, 0.7438], ["O", 0.7304, 0.9378, 0.82], ["O", 0.9885, 0.9982, 0.6452], ["O", 0.3141, 0.6708, 0.7548], ["Zr", 0.8715, 0.8328, 0.9345], ["La", 0.9788, 0.2058, 0.81], ["La", 0.9824, 0.7781, 0.8656], ["O", 0.6938, 0.8112, 0.9618], ["O", 0.1769, 0.8312, 0.9604], ["La", 0.3364, 0.3876, 0.6823], ["O", 0.4711, 0.0288, 0.6365], ["O", 0.0165, 0.867, 0.7348], ["O", 0.0502, 0.8906, 0.9118], ["Zr", 0.5887, 0.6184, 0.8764], ["O", 0.3288, 0.6556, 0.959], ["O", 0.9925, 0.4432, 0.8148], ["La", 0.0897, 0.9038, 0.7864], ["O", 0.4969, 0.9979, 0.9599], ["O", 0.9936, 0.0453, 0.7757], ["N", 0.8288, 0.6796, 0.6479], ["Zr", 0.8367, 0.9001, 0.7444], ["O", 0.5655, 0.7936, 0.8735], ["La", 0.1651, 0.6051, 0.7191], ["O", 0.2134, 0.2222, 0.9126], ["O", 0.4262, 0.6238, 0.699], ["O", 0.1641, 0.3339, 0.6438], ["Zr", 0.4058, 0.0946, 0.8266], ["La", 0.6242, 0.7577, 0.6755], ["O", 0.5172, 0.5099, 0.6465], ["O", 0.798, 0.1414, 0.9623], ["O", 0.0444, 0.6042, 0.9034], ["La", 0.8115, 0.4916, 0.9229], ["O", 0.0381, 0.6367, 0.7599], ["La", 0.2044, 0.6514, 0.7994], ["O", 0.1818, 0.8403, 0.6413], ["Zr", 0.6487, 0.1496, 0.665], ["O", 0.1927, 0.135, 0.6954], ["O", 0.1798, 0.3629, 0.843], ["O", 0.6516, 0.8449, 0.7651], ["Zr", 0.1698, 0.6723, 0.9386], ["O", 0.7837, 0.1052, 0.6398], ["O", 0.4963, 0.5869, 0.9154], ["O", 0.7316, 0.6741, 0.8412], ["La", 0.187, 0.1718, 0.8648], ["O", 0.1572, 0.3364, 0.9611], ["N", 0.7422, 0.7279, 0.7137], ["Zr", 0.7975, 0.9759, 0.8635], ["O", 0.9908, 0.004, 0.9602], ["O", 0.3616, 0.6945, 0.6418], ["La", 0.5425, 0.8191, 0.9296], ["O", 0.0059, 0.5173, 0.9601], ["O", 0.7754, 0.6701, 0.9], ["La", 0.3671, 0.3858, 0.9408], ["O", 0.2155, 0.3754, 0.7842], ["O", 0.1337, 0.3766, 0.7095], ["O", 0.8118, 0.9476, 0.9093], ["N", 0.8761, 0.1851, 0.8635], ["O", 0.8167, 0.2593, 0.6892], ["N", 0.435, 0.3724, 0.7299], ["La", 0.5896, 0.006, 0.7888], ["O", 0.3263, 0.9267, 0.8013], ["O", 0.6728, 0.336, 0.9621], ["N", 0.8201, 0.731, 0.778]]}, "definitions": "The barrier for holes is the channel's valence edge less the insulator's, and that for electrons is the insulator's conduction edge less the channel's. By our own rule, the glass's valence edge passes over one filled level for every 20 anions, which in oxides usually puts it 0.2 to 0.7 eV under the highest, and with nitrogen can put it further. Its conduction edge passes over up to as many empty levels that are spread over fewer than ten atoms.", "run_times": ["r²SCAN and HSE06 on the channel's crystal (4 atoms): 11 s on 16 vCPUs (Intel Xeon).", "melt, quench and vibrations of the glass with PET-MAD, 6 runs (97 atoms): 1,622 to 1,742 s each on 4 vCPUs (AMD EPYC).", "r²SCAN relaxation of the glass in the DFT code, 6 runs (97 atoms): 232 to 1,474 s each on 16 vCPUs (AMD EPYC, Intel Xeon).", "levels of the glass in the DFT code, once with HSE06 and twice with dielectric-dependent PBE0, 6 runs (97 atoms): 273 to 1,194 s each on 16 vCPUs (AMD EPYC, Intel Xeon).", "melt and quench of the insulator on the channel with PET-MAD, 10 runs (276 atoms): 1,231 to 2,625 s each on 16 vCPUs (AMD EPYC).", "r²SCAN relaxation of the stack in the DFT code, 10 runs (366 atoms): 362 to 1,132 s each on 16 vCPUs (AMD EPYC, Intel Xeon)."]}